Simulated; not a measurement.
{"formula": "ZrTi4Mn5", "space_group": "P4/mmm", "property": "orbital make-up of the electronic states", "method": {"name": "r²SCAN, with Löwdin's projections of the states", "program": "our DFT code", "known_error": "In our tests on 61 crystals, our DFT code and VASP agreed within 0.05 eV on a centre and 1 point on a share nine times in ten, but another choice of orbitals often changes a share by 10 to 60% of itself, and typically moves a centre by 0.1 eV, or by 0.3 for an early metal's d and 0.7 for a metal's p."}, "notes": ["Our DFT code projects the states on free atoms' orbitals, made orthogonal by Löwdin's method, and our own script averages over energy, so counts and shares are approximate.", "A shell's centre is the mean energy of the middle 80% of its filled states, over all its element's atoms, and its marks are the means around their 10% and 90% points. Its count includes its share of the bonds, so a formally empty shell has one too.", "Energies are from the Fermi level, and states are counted down to −12 eV, or −17 for Zr 4d and Ti 3d. A shell may have gaps between its marks, so its centre is a mean and needn't be a level. Weight in a distant band can pull a mark far out, and the centre too.", "Densities of states are of both spins, and are converged to about 5%, except beside narrow peaks and in dips. Those at the Fermi level are averaged over about 0.1 eV, so beside a steep edge they take in its tail.", "The rest of the states lies in shells that aren't named, such as most elements' outer s, or in no orbital, as between the atoms. Most metals' empty p shells aren't projected on, so their neighbours' counts and shares take in part of that weight.", "The remaining notes are on the crystal's structure and ground state.", "r²SCAN can give a metal moments that are too large, or that the real one lacks, and can choose the wrong order.", "r²SCAN's large moments on Mn made several metals' volumes over 5% too large in our tests."], "structure": {"cell": {"a": 3.05, "c": 16.294}, "sites": [["Zr", "1a", 0, 0, 0], ["Ti", "2g", 0, 0, 0.223], ["Ti", "2g", 0, 0, 0.4025], ["Mn", "1d", 0.5, 0.5, 0.5], ["Mn", "2h", 0.5, 0.5, 0.1237], ["Mn", "2h", 0.5, 0.5, 0.313]], "relaxed_in": "r²SCAN", "starting_structure": "a calculated one from the Alexandria database"}, "values": {"filled_shells": {"Zr 4d": {"electrons_per_atom": 3.3, "centre_eV": -1.85, "lower_mark_eV": -3.7, "upper_mark_eV": -0.4}, "Ti 3d": {"electrons_per_atom": 3.0, "centre_eV": -1.7, "lower_mark_eV": -3.3, "upper_mark_eV": -0.4}, "Mn 3d": {"electrons_per_atom": 5.8, "centre_eV": -2.18, "lower_mark_eV": -3.4, "upper_mark_eV": -0.6}}, "states_at_the_fermi_level_per_eV_per_atom": 0.9, "mean_states_per_eV_per_atom_in_ranges_from_the_fermi_level": {"−1.5 to 0 eV": 1.11, "−0.3 to 0 eV": 1.01, "0 to 0.3 eV": 0.84, "0 to 1.5 eV": 0.87}, "shares_at_the_fermi_level_percent": {"Mn 3d": 43, "Ti 3d": 31, "Zr 4d": 9, "the rest": 18}, "states_at_the_fermi_level_per_eV_per_atom_of_its_element": {"Zr 4d": 0.77, "Ti 3d": 0.7, "Mn 3d": 0.77}}, "ground_state": {"method": "r²SCAN", "program": "our DFT code", "energy_above_hull_meV_per_atom": 25, "magnetic_order": "ferrimagnetic"}, "notes_on_the_results": {"notes": ["Within 1.5 eV of the Fermi level the density of states, per eV and atom and averaged over about 0.1 eV, is highest (1.40) at the lower end of that range. Within 1.5 eV of the Fermi level it is lowest (0.77) at +0.30 eV."]}, "run_times": {"this_property": ["Our DFT code, r²SCAN single point with density of states (10 atoms, 432 k-points, 1,764-point k-mesh for the density of states, spin-polarised): 43 s on 16 vCPUs (AMD EPYC)."]}}